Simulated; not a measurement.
{"formula": "NaBiCrMoO8", "space_group": "I-4", "property": "orbital make-up of the electronic states", "method": {"name": "r²SCAN, with Löwdin's projections of the states", "program": "our DFT code", "known_error": "In our tests on 61 crystals, our DFT code and VASP agreed within 0.05 eV on a centre and 1 point on a share nine times in ten, but another choice of orbitals often changes a share by 10 to 60% of itself, and typically moves a centre by 0.1 eV, or by 0.3 for an early metal's d and 0.7 for a metal's p."}, "notes": ["Our DFT code projects the states on free atoms' orbitals, made orthogonal by Löwdin's method, and our own script averages over energy, so counts and shares are approximate.", "A shell's centre is the mean energy of the middle 80% of its filled states, over all its element's atoms, and its marks are the means around their 10% and 90% points. Its count includes its share of the bonds, so a formally empty shell has one too.", "What a shell has below the lowest energy that is counted, as in the 2s bands of N, O and F, is left out, so its count can be short.", "Energies are from the valence-band top, and states are counted down to −12 eV, or −17 for Bi 6s. A shell may have gaps between its marks, so its centre is a mean and needn't be a level. Weight in a distant band can pull a mark far out, and the centre too.", "The shares of the highest filled and the lowest empty state are means over any states that are degenerate with them. Those within 0.3 eV can differ, since a flatter band nearby can outweigh that state.", "The rest of the states lies in shells that aren't named, such as most elements' outer s, or in no orbital, as between the atoms. Most metals' empty p shells aren't projected on, so their neighbours' counts and shares take in part of that weight.", "These states are calculated without spin–orbit coupling, which would split Bi 6p.", "The remaining notes are on the crystal's structure and ground state.", "With spin–orbit coupling a gap in r²SCAN is usually too narrow, so it needn't be nearer the real one than the gap without."], "structure": {"cell": {"a": 5.158, "c": 11.635}, "sites": [["Na", "2a", 0, 0, 0], ["Bi", "2c", 0, 0.5, 0.25], ["Cr", "2d", 0, 0.5, 0.75], ["Mo", "2b", 0, 0, 0.5], ["O", "8g", 0.1343, 0.2536, 0.416], ["O", "8g", 0.1421, 0.7273, 0.8274]], "relaxed_in": "r²SCAN", "starting_structure": "a calculated one from the Open Quantum Materials Database"}, "values": {"filled_shells": {"Bi 6s": {"electrons_per_atom": 1.8, "centre_eV": -7.81, "lower_mark_eV": -9.2, "upper_mark_eV": -0.7}, "Bi 6p": {"electrons_per_atom": 1.1, "centre_eV": -4.05, "lower_mark_eV": -5.1, "upper_mark_eV": -1.6}, "Cr 3d": {"electrons_per_atom": 3.9, "centre_eV": -3.97, "lower_mark_eV": -4.9, "upper_mark_eV": -2.6}, "Mo 4d": {"electrons_per_atom": 3.4, "centre_eV": -3.87, "lower_mark_eV": -5.0, "upper_mark_eV": -2.5}, "O 2p": {"electrons_per_atom": 4.8, "centre_eV": -2.33, "lower_mark_eV": -4.5, "upper_mark_eV": -0.5}}, "shares_within_0.3_eV_of_the_valence_band_top_percent": {"O 2p": 85, "Bi 6s": 10, "Cr 3d": 1, "Mo 4d": 1, "the rest": 3}, "shares_within_0.3_eV_of_the_conduction_band_bottom_percent": {"Cr 3d": 51, "O 2p": 30, "Bi 6p": 11, "Mo 4d": 2, "the rest": 5}, "shares_of_the_highest_filled_state_percent": {"O 2p": 79, "Bi 6s": 18, "Mo 4d": 1, "the rest": 2}, "shares_of_the_lowest_empty_state_percent": {"Cr 3d": 51, "O 2p": 26, "Bi 6p": 15, "Mo 4d": 3, "the rest": 5}}, "ground_state": {"method": "r²SCAN", "program": "our DFT code", "energy_above_hull_meV_per_atom": 6, "magnetic_order": "none"}, "repeats": [{"of": "the analysis of the shells", "report": ["Our own script projected VASP's r²SCAN states of our DFT code's structure on free atoms' orbitals, made orthogonal by Löwdin's method, so counts and shares are approximate.", "Filled states per atom, of the shells that this analysis covers, with their centre, and in brackets their mean energies around the 10% and the 90% mark: Bi 6s, 1.8 electrons at −7.80 eV (−9.20 to −0.66); Bi 6p, 1.1 electrons at −4.04 eV (−5.11 to −1.62); Cr 3d, 3.9 electrons at −3.96 eV (−4.88 to −2.55); Mo 4d, 3.4 electrons at −3.86 eV (−4.95 to −2.45); O 2p, 4.8 electrons at −2.33 eV (−4.55 to −0.53).", "Energies are from the valence-band top, and states are counted down to −12 eV, or −17 for Bi 6s. A shell may have gaps between its marks, and a little weight in a distant band can pull either one far out."]}, {"of": "the analysis of the band edges", "report": ["Our own script projected VASP's r²SCAN states of our DFT code's structure on free atoms' orbitals, made orthogonal by Löwdin's method, so counts and shares are approximate.", "States within 0.3 eV of the valence-band top: 85% O 2p, 10% Bi 6s, 1% Cr 3d, 1% Mo 4d and 3% in other orbitals. The highest filled state itself is 79% O 2p, 18% Bi 6s and 1% Mo 4d.", "States within 0.3 eV of the conduction-band bottom: 51% Cr 3d, 30% O 2p, 12% Bi 6p, 2% Mo 4d and 5% in other orbitals. The lowest empty state itself is 51% Cr 3d, 26% O 2p, 15% Bi 6p, 3% Mo 4d and 5% in other orbitals.", "The analysis covers only Bi 6s, Bi 6p, Cr 3d, Mo 4d and O 2p, so any other shell, such as the s of Na, Cr and Mo, counts among the other orbitals, however large its part."]}], "notes_on_the_results": {"notes": ["The remaining notes are on the crystal's structure and ground state.", "Without spin–orbit coupling, a wide gap in r²SCAN of an oxide of Bi is typically within about 10% of the measured edge of absorption."]}, "run_times": {"this_property": ["Our DFT code, r²SCAN single point with density of states (12 atoms, 6×6×6 k-mesh, 12×12×12 k-mesh for the density of states): 40 s on 16 vCPUs (Intel Xeon)."]}}